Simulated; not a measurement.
{"film": "amorphous InGaZnO₄ (cooled at 270 K/ps)", "defect": "one added Cl", "series": "Added Cl atoms in amorphous InGaZnO₄ (cooled at 270 K/ps), from site to site", "method": "Plane-wave PAW DFT in our DFT code, at the one k-point (¼, ¼, ¼) and at the film's own fixed lattice. r²SCAN found the structures, with the middle of a smooth cutoff at 330 eV in the searches and then at 540 eV. HSE06, DD-PBE0 and HISS are single points at those structures, at 510 eV. DD-PBE0 has 1/ε∞ = 0.279 of exact exchange, by the film's calculated ε∞, and HISS is a double range-separated hybrid. An even number of electrons was relaxed without spin, and then tested for a lower magnetic state in r²SCAN, but not in the hybrids. \"HSE06, relaxed\" is no single point, but has each structure converged again in HSE06. At each charge DFT relaxed starting structures about the site. Where a first round of those gave a form of the wanted sort, with an even number of electrons, a learned potential proposed more. The lowest form of that sort was taken, which needn't be the lowest in the cell. Where hops were searched, it then settled, step by step, into any lower minimum that it reaches with its charge kept, either over less than 0.2 eV or, if that minimum is no hop away, by a way no higher than its lowest hop. The film wasn't annealed about it. Only the ion Cl⁻ was searched, between the film's atoms or in the place of an O that it pushes out. The first starts lay within about 3.5 Å of the chosen O, and were followed wherever they relaxed to. A formation energy has the Fermi level at the same method's conduction edge, counts Cl from ½Cl₂ at rest, and has Kumagai and Oba's correction for a charge's images. The edges are from a 2×2×2 mesh through Γ. Electrons that spread over more than a quarter of the atoms are the band's, and give no value. Atoms' charges and spins, lengths and harmonic wavenumbers are r²SCAN's, the last with all but the defect's own atoms held. A free energy adds the ideal gases, those atoms' modes and an O₂'s spin states, less the chosen O's three modes for each O of the film that those atoms include or replace, and no other change in the film's vibrations or edges. To see whether the glass itself had relaxed, each of r²SCAN's forms was undone and relaxed, which can miss a gain. A form one hop away wasn't, and may include one. It's the end of a hop that was recorded, and others may end lower. In, Ga and Zn count as bonded to O, F or N within 2.65, 2.35 and 2.5 Å, and to Cl within 0.35 more. Two anions are bonded within 2.1 Å, or 2.3 with Cl. A metal's count of O leaves out an added O₂. Its bond to O is broken or made if it passes that length by 0.15 Å on both sides. Coordinates are in Å from the middle of the defect's anions, or from the O that has most of a lone hole, as are a form's distances to the chosen site and to other forms. The film's change leaves out any atom that is added or taken out, with its bonds.", "film's_making": "The film is modelled by 8 cubic, periodic and stoichiometric cells of 168 atoms, with no surface and no hydrogen of their own. A learned potential cooled each from a melt, at 270 K/ps from 1,900 to 700 K, at no pressure. r²SCAN relaxed the cells to zero pressure, though a cube keeps a shear stress of about 1 GPa, and aged them: it put a vacancy (neutral, and +2) or a proton at each O, or a hydride beside each metal atom, relaxed, undid that and relaxed again, and kept any form that was over 0.04 eV lower with no O–O or metal–metal bond. A wider search can still find lower ones. A sputtered or ALD film isn't made so, and its structure may differ.", "known_errors": "At 30 sites of ten such defects in three compositions, r²SCAN's search was repeated with up to twice the starts and other random shakes. Of their 55 forms, 51 kept their energy within 0.05 eV. The other four differed by 0.3 to 0.5 eV (20 to 35% of r²SCAN's mean gap), two each way, so a search can miss a lower form. In cells four times as large, relaxed again in r²SCAN at the lower cutoff and with no new search, 55 formation energies moved by 0.13 eV, and 39 levels by 0.12 (root mean squares; both about 9% of that gap). Those of charged added O, of two holes and of two trapped electrons moved by up to 0.5. At the same structures, 16 r²SCAN levels differed in VASP by 0.04 eV, and 47 formation energies by 0.08 (root mean squares; 3 and 6% of that gap).", "lab_check": "No energy or level of this defect in an amorphous film was compared with a measurement, so those and their trends with composition are unchecked. In crystals, the enthalpies of making ZnCl₂, GaCl₃ and InCl₃ from their metals' oxides and Cl₂, with O₂ given off, were compared with measured ones, at 298 K and with r²SCAN's harmonic modes. HSE06's were 0.06 eV off for each Cl (a root mean square; 25% of these small enthalpies), within our bar of 0.2 eV, r²SCAN's 28%, DD-PBE0's 24% and HISS's 9%. HSE06's changes between metals were off by 12% of the measured changes, within our bar of 50%. None has dispersion, which would lower these open crystals, so errors may cancel there. HSE06's gap of amorphous InGaZnO₄ is 21% under measured ones, and DD-PBE0's and HISS's are 8 to 9% over.", "cell": {"atoms": "In24 Ga24 Zn24 O96", "side_Å": 13.01, "film's_density_g/cm³": 5.75}, "site": "cell 3, site 167, an O that was chosen at random, apart from its cell's others", "cell's_gap_eV": {"r²SCAN": 1.24, "HSE06": 2.32, "DD-PBE0": 3.29, "HISS": 3.19, "HSE06, relaxed": 2.4}, "calculated_static_permittivity_in_the_correction": 12.3, "charges": [{"charge": "−1", "starting_structures": "45", "it_is": "a chloride ion", "its_anions": [{"atom": "Cl", "its_metals_(and_how_many_O_each_has)": "In at 2.53 Å (5 O), In at 2.71 Å (5 O)", "Bader_charge_e": -0.66}], "from_the_chosen_site_Å": 5.45, "film's_change": {"furthest_move": "O by 1.42 Å", "move_over_0.5_Å": "8 O", "bonds_broken": "1 In–O, 1 Ga–O and 1 Zn–O", "bonds_made": "2 In–O, 2 Ga–O and 1 Zn–O"}, "atoms_within_3.5_Å_xyz": "Cl 0.00 0.00 0.00; In -1.47 -2.06 -0.06; In -0.62 0.18 -2.63; O 0.37 -3.13 0.40; O -2.08 -1.38 -1.97; O -2.27 1.41 -1.89; O 1.04 0.28 3.14; O -3.20 -0.86 0.50; O 1.00 1.48 -2.89; O 1.12 3.17 0.84; O 0.65 -1.35 -3.16", "its_own_atoms'_wavenumbers_cm⁻¹": [231, 170, 106], "formation_energy_eV": {"r²SCAN": -1.89, "HSE06": -1.76, "DD-PBE0": -2.22, "HISS": -2.27, "HSE06, relaxed": -1.79}, "of_which_the_images'_correction_in_r²SCAN_eV": 0.12, "to_add_for_a_free_energy_eV": {"against": "1 bar of Cl₂"}}], "notes": ["At charge −1, this is the form into which it settled while its hops were searched, 0.24 eV under the first search's lowest in r²SCAN."], "note_on_the_runs": "A run of rough relaxations has up to four, with the time of all and the steps of the longest.", "run_times": ["rough r²SCAN relaxations of a search, in our DFT code, 15 runs (168 to 169 atoms): 220 to 2,705 s each on 4 vCPUs (AMD EPYC, Intel Xeon).", "relaxations with a learned potential, and not DFT (169 atoms): 4 s on one shared H100.", "r²SCAN relaxation and single point, in our DFT code, 5 runs (168 to 169 atoms): 244 to 565 s each on 8 vCPUs (AMD EPYC, Intel Xeon).", "single points in HSE06, DD-PBE0, HISS, with the search for lower states, in our DFT code, 2 runs (169 atoms): 49 to 54 s each on one H100.", "HSE06 relaxation and single point, in our DFT code, 2 runs (169 atoms): 23 to 27 s each on one H100.", "r²SCAN force constants by finite differences, in our DFT code, 3 runs (168 to 169 atoms): 282 to 591 s each on 8 vCPUs (AMD EPYC, Intel Xeon).", "the molecule Cl₂ in each method, with its modes, in our DFT code (2 atoms): 148 s on 8 vCPUs (AMD EPYC).", "rough r²SCAN relaxations of a search, in our DFT code (168 atoms): 48 s on 8 vCPUs (AMD EPYC).", "single points in HSE06, DD-PBE0, HISS, with the search for lower states, in our DFT code (168 atoms): 41 s on one H200.", "HSE06 relaxation and single point, in our DFT code (168 atoms): 22 s on one H200.", "single points in r²SCAN, HSE06, DD-PBE0, HISS, with the search for lower states, in our DFT code (168 atoms): 120 s on one H200.", "single points in HSE06, with the search for lower states, in our DFT code (168 atoms): 39 s on one H200."]}